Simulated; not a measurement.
{"formula": "SrCaZn", "space_group": "P4/mmm", "property": "plasma frequency and Fermi velocity", "method": {"name": "r²SCAN", "program": "The DFT code and BoltzTraP2 26.3.1", "known_error": "In our tests on 28 metals, its plasma frequencies missed the measured ones by 13% in the median and were mostly too high, most of all in the magnets Fe and FeSn, at 1.7 and 2.6 times the measured."}, "notes": ["BoltzTraP2 interpolated the bands from 676 irreducible k-points. The sums over the Fermi surface are at 300 K, without spin–orbit coupling. The plasma frequency is Drude's, unscreened. All electrons are taken to have one mean free path λ, which isn't calculated. Correlations that make electrons heavier are left out."], "structure": {"cell": {"a": 3.835, "c": 13.748}, "sites": [["Sr", "2g", 0, 0, 0.3617], ["Ca", "2h", 0.5, 0.5, 0.1262], ["Zn", "1a", 0, 0, 0], ["Zn", "1d", 0.5, 0.5, 0.5]], "relaxed_in": "r²SCAN", "starting_structure": "a calculated one from the Open Quantum Materials Database"}, "values": {"plasma_frequency_eV": 3.93, "rms_fermi_velocity_1e5_m_per_s": 5.14, "resistivity_times_mean_free_path_1e-16_ohm_m2": 18.2, "lowest_plasma_frequency_eV": 3.81, "highest_plasma_frequency_eV": 3.99, "resistivity_times_mean_free_path_along_best_axis_1e-16_ohm_m2": 17.4, "resistivity_times_mean_free_path_along_worst_axis_1e-16_ohm_m2": 20.1}, "ground_state": {"method": "r²SCAN", "program": "dft", "energy_above_hull_meV_per_atom": 31, "magnetic_order": "none"}, "notes_on_the_results": {"notes": ["The plasma frequency is 3.99 eV in the ab plane and 3.81 along c, with a root mean square of 3.93. On their own k-mesh, these sums have 0.75 states per eV and atom at the Fermi level.", "The resistivity times λ is 17.4 × 10⁻¹⁶ Ω m² in the ab plane and 20.1 along c, with a harmonic mean of 18.2."]}, "run_times": {"this_property": ["r²SCAN single point with band energies, 2 runs (6 atoms, 200 k-points): 17 s (bands at 56 k-points) and 22 s (bands at 112 k-points) on 4 vCPUs (AMD EPYC).", "r²SCAN single point with band energies, 5 runs (6 atoms, 200 k-points): from 8 s (bands at 270 k-points) to 14 s (bands at 320 k-points) on 16 vCPUs (AMD EPYC), summing to 53 s.", "BoltzTraP2, band interpolation and Boltzmann transport, 4 runs (6 atoms, 6 bands): from 7 s (270 irreducible k-points) to 11 s (56 irreducible k-points) on 4 vCPUs (AMD EPYC), summing to 36 s.", "Together these used 19 vCPU-minutes."]}}